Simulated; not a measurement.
{"formula": "PbSe", "space_group": "Cmcm", "property": "surface energy and band edges", "of": {"face": "(1 1 1)", "termination": "PbSe, with PbSe at 0.70 Å beneath it as cut"}, "method": {"name": "r²SCAN+rVV10 on a slab, with HSE06 for the band edges that are marked so", "program": "dft", "known_error": "In our tests on ten faces, ionisation energies were on average 0.4 eV off in HSE06 and 0.8 in r²SCAN, and up to 1.1 and 1.7 too low (MgO), and seven faces' affinities 0.3 and 0.4 eV off on average, and up to 0.9 and 1.2; the surface energy is untested."}, "notes": ["Layers, chains or molecules can stay where the learned potential left them, with forces under the limit, so the outer atoms' moves are unsure.", "The cut breaks 10.5 Pb–Se (3.08 Å) bonds per nm², for the two new faces together.", "The slab is bare and stoichiometric. A learned potential (PET-OMat) chose its cut and starting positions, from which r²SCAN+rVV10 relaxed it, with its middle held. A reconstruction may have been missed.", "The remaining notes are on the crystal's structure and ground state.", "A real form can lie above another if it is made at high pressure or temperature. DFT can also misrank two forms, as r²SCAN puts rutile above anatase, and hcp Co above bcc.", "Without spin–orbit coupling, the gap in r²SCAN+rVV10 of a compound of Pb, Bi or Po can be far wider than the real one, as it is in PbTe and Bi₂Te₃.", "With spin–orbit coupling a gap in r²SCAN+rVV10 is usually too narrow, so it needn't be nearer the real one than the gap without."], "caution": "Some of these results are doubtful; see the notes after them.", "structure": {"cell": {"a": 4.276, "b": 11.998, "c": 4.431}, "sites": [["Pb", "4c", 0, 0.1284, 0.25], ["Se", "4c", 0, 0.3624, 0.25]], "relaxed_in": "r²SCAN+rVV10", "starting_structure": "a calculated one from the Materials Project", "slab": {"atoms": 28, "thickness_A": 20.9, "surface_cell": {"a": 6.16, "b": 6.37, "gamma": 76.5}}}, "values": {"surface_energy_J_per_m2": 0.39, "ionisation_energy_eV": 4.92, "electron_affinity_eV": 3.76, "ionisation_energy_hse06_eV": 5.01, "electron_affinity_hse06_eV": 3.68, "gap_at_face_eV": 1.16, "tensile_surface_stress_averaged_over_directions_N_per_m": 0.1, "outer_atoms_move_out_from_slab_middle_A": {"Se": -0.01, "Pb": -0.15}}, "measured": ["Measured on PbSe (Fm-3m): electron affinity 4.2 eV."], "ground_state": {"method": "r²SCAN+rVV10", "program": "dft", "energy_above_hull_meV_per_atom": 35, "magnetic_order": "none"}, "notes_on_the_results": {"notes": ["The final run, on a finer mesh than the relaxation's, leaves forces of up to 0.14 eV/Å, so the moves are rough.", "The values leave out spin–orbit coupling, which takes the crystal's gap from 1.16 to 0.69 eV, and can move both band edges.", "The remaining notes are on the crystal's structure and ground state.", "The crystal lies 35 meV per atom above another structure of this formula, a measured one (COD 9011360) in space group Fm-3m."]}, "run_times": {"this_property": ["The learned potential PET-OMat, first guess at the structure, which DFT may not use (4 atoms): 10 s on 4 vCPUs (AMD EPYC).", "The learned potential PET-OMat, screening and relaxations of candidate slabs, 4 runs (at most 128 atoms): from 25 s (1 face) to 91 s (12 faces) on 16 vCPUs (AMD EPYC), summing to 3.4 min.", "r²SCAN+rVV10 relaxation in a fixed cell, 8 runs (cell with vacuum): from 12 s (16 atoms, 16 k-points, 5 steps) to 45 s (48 atoms, 6 k-points, 5 steps) on 16 vCPUs (AMD EPYC), summing to 3.4 min.", "r²SCAN+rVV10 single point, 7 runs (cell with vacuum): from 11 s (28 atoms, 12 k-points) to 53 s (48 atoms, 12 k-points) on 16 vCPUs (AMD EPYC), summing to 2.6 min.", "r²SCAN+rVV10 single point, 9 runs: from 5 s (4 atoms, 150 k-points) to 26 s (32 atoms, 4 k-points, cell with vacuum) on 4 vCPUs (AMD EPYC), summing to 2.0 min.", "r²SCAN+rVV10 single point with band energies, 4 runs (cell with vacuum): from 25 s (24 atoms, 25 k-points, bands at 32 k-points) to 1.7 min (48 atoms, 12 k-points, bands at 20 k-points) on 16 vCPUs (AMD EPYC), summing to 3.5 min.", "r²SCAN+rVV10 single point with band energies, 2 runs (4 atoms, bands at 1 k-point): 3 s (144 k-points) and 3 s (75 k-points) on 4 vCPUs (AMD EPYC).", "HSE06 single point with band energies (4 atoms, 144 k-points, bands at 8 k-points): 12 s on 16 vCPUs (AMD EPYC).", "HSE06 single point, 4 runs (cell with vacuum): from 1.8 min (16 atoms, 9 k-points) to 8.3 min (32 atoms, 4 k-points) on 16 vCPUs (AMD EPYC), summing to 21 min.", "Together these used 9.2 vCPU-hours.", "These runs were for 4 cuts of its faces together."]}}